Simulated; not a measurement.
{"film": "amorphous In–Ga oxide (In:Ga = 1:2)", "defect": "an oxygen vacancy", "method": "Plane-wave PAW DFT in VASP 6.6.1, with the potentials In_d, Ga_d_GW, Zn, O and H, at 450 eV, in a periodic amorphous cell of about 72 metal atoms, made self-consistent at the one k-point (¼, ¼, ¼). Each run begins with a rough one in PBEsol, which in a charged cell gives a BRMIX warning, as it starts from neutral atoms. Every run is a single point at a structure that r²SCAN relaxed in our DFT code, in a cell that a learned potential had quenched. A defect's structure is a minimum from a search about one site. It needn't be the lowest there, nor its charge the stable one. The cell has one defect for about 100 O, and a uniform background cancels any charge. Its O are matched to the perfect film's by the least movement, which also names any vacant site, and a distance from the defect is from the nearest of that site and its H. r²SCAN and LAK are meta-GGAs, and HSE06 is a screened hybrid. A hyperfine coupling, as ESR or ENDOR sees it, is between the cell's one unpaired electron and a nucleus, with the atoms at rest, scalar relativity and no spin–orbit coupling. It has an isotropic (Fermi contact) part and a dipolar one, and its principal values include both. The core's polarisation is included for O, and left out for the metals. The nuclear g-factors are 5.586 for ¹H, −0.758 for ¹⁷O, 1.231 for ¹¹⁵In, 1.344 for ⁶⁹Ga and 0.350 for ⁶⁷Zn, from PySCF's table. An atom's spin is that within its own sphere, so the atoms' spins add up to less than one, and H's small sphere holds only about 37% of a neutral H atom's. The spread is the share of the atoms over which the spin lies, by the participation ratio of their spins' sizes. The pattern's standard deviation is that in field of all the ESR lines together, resolved splittings included, from the couplings of all the cell's In, Ga and H, taken as those isotopes, over all directions, at a g of 2 and in a much greater field. It isn't one line's width, and where one nucleus gives most of it, ESR may see separate lines. In, Ga and Zn count as bonded to O within 2.65, 2.35 and 2.5 Å, and to H within 2.45, 2.2 and 2.25, and H to O within 1.3.", "film's_making": "The film is modelled by 8 cubic, periodic and stoichiometric cells of 180 atoms, with no surface and no hydrogen of their own. A learned potential cooled each from a melt, at 10 K/ps from 1,900 to 700 K, at no pressure. r²SCAN relaxed the cells to zero pressure, though a cube keeps a shear stress of about 1 GPa, and aged them: it put a vacancy (neutral, and +2) or a proton at each O, or a hydride beside each metal atom, relaxed, undid that and relaxed again, and kept any form that was over 0.04 eV lower with no O–O or metal–metal bond. A wider search can still find lower ones. A sputtered or ALD film isn't made so, and its structure may differ.", "known_errors": "Such a form is almost never the stable one, and many sites have none. Of about 2,100, 99% lay over the mean of the two neighbouring charges in HSE06, and a neutral H atom by 1.7 to 3.2 eV. In eight small radicals in r²SCAN, each element's largest principal values were on average within 3% of those of PySCF with all electrons. In another, whose spin lies in a p orbital of O, r²SCAN's isotropic part there was 50% too large, and HSE06's 4%. At a Zn with spin in its d shell, the core's term that is left out can exceed the isotropic coupling. In six defects' cells in r²SCAN, four k-points moved the largest isotropic coupling by at most 3%, though in three the gap closed, so a larger cell, which wasn't tried, might not hold the electron so. LAK's and HSE06's values are at r²SCAN's structure, and would differ at their own. No second code has repeated a film.", "lab_check": "Against the largest principal values at ten nuclei, of interstitial Zn in ZnSe, H in CaF₂, muonium in MgO and the radicals ZnH, GaO and InO, HSE06's median miss was 5%, with eight within 30%, which passes our bars of 15% and three quarters. r²SCAN's was 5%, and LAK's 6%. But the only Ga and In among them, in GaO and InO, were 46 and 68% too small in HSE06, 30 and 44% in r²SCAN, and 10 and 12% in LAK. We found no measured coupling of a vacancy, or in a film.", "series": "Hyperfine couplings: oxygen vacancies in amorphous In–Ga oxide (In:Ga = 1:2)", "cell": {"name": "cell 8, site 95", "atoms_with_no_defect": "In24 Ga48 O108", "side_Å": 13.18, "film's_density_g/cm³": 5.82}, "charge": "+1", "metals_about_the_vacant_site_in_the_perfect_film": "In2Ga", "atoms_within_4_Å_of_the_defect_or_described_below,_by_their_numbers_in_this_cell,_xyz_in_Å": "the vacant site: 0.00 0.00 0.00; Ga 41: -0.41 0.87 -1.62; In 17: 2.13 -1.68 0.24; O 124: -0.61 -1.01 -2.55; O 87: 2.26 -0.86 -1.64; O 132: 2.59 0.11 1.38; O 82: -1.85 -2.31 0.24; Ga 37: 1.92 1.88 1.26; O 125: -1.19 -0.29 2.77; O 86: 2.12 2.11 -0.51; O 102: 0.92 -2.38 1.73; O 134: -0.55 2.89 -0.98; Ga 62: -1.69 -2.21 -1.58; In 16: -2.78 -0.77 1.43; O 95: 0.96 1.38 -2.81; O 152: -3.32 0.46 -0.15; O 103: 0.48 2.76 1.96; O 144: -2.34 1.84 1.74; Ga 39: 1.15 -1.83 -2.75; Ga 46: 0.09 -1.51 3.19; O 176: -1.85 1.51 -2.74; O 106: 0.77 -3.24 -1.62; In 23: -1.29 3.47 1.01; Ga 65: 1.19 3.26 -1.76; In 0: 3.09 1.09 -2.12; In 12: 0.08 2.03 -4.67; In 9: -2.40 -0.16 -3.87", "about_this_form": ["In r²SCAN this form's highest filled level lies over the conduction edge or within 0.6 eV of it, so in a larger cell the band may take its electrons."], "electrons": "one more than O²⁻, OH⁻, H⁻ and H₂ need", "energy_over_the_mean_of_the_two_neighbouring_charges'_forms_in_HSE06_in_dft,_which_is_positive_if_this_form_is_never_the_stable_one_eV": 0.4, "spin's_spread": {"r²SCAN": 0.021, "LAK": 0.021, "HSE06": 0.018}, "atom_with_the_most_spin_in_its_sphere": {"r²SCAN": "Ga 41", "LAK": "Ga 41", "HSE06": "Ga 41"}, "nuclei,_which_are_any_H_and_the_atoms_with_the_most_spin_or_contact_density": [{"nucleus": "⁶⁹Ga of atom 41", "neighbours": "O at 1.88, 1.94, 2.11 and 2.12 Å; nearest metal Ga at 2.87 Å", "from_the_defect_Å": 1.88, "in_the_perfect_film": "O at 1.82, 1.85, 1.91, 2.12 and 2.16 Å; nearest metal Ga at 2.88 Å", "moved_from_there_Å": 0.17, "spin_in_s,_p_and_d": {"r²SCAN": "0.194 0.116 -0.003", "LAK": "0.201 0.115 -0.005", "HSE06": "0.206 0.117 0.000"}, "isotropic_coupling_MHz": {"r²SCAN": 3832, "LAK": 4059, "HSE06": 4036}, "principal_values_MHz": {"r²SCAN": [3762, 3767, 3968], "LAK": [3983, 3990, 4205], "HSE06": [3963, 3968, 4178]}}, {"nucleus": "¹⁷O of atom 124", "neighbours_(and_how_many_O_each_metal_has)": "Ga at 1.89 Å (4 O), Ga at 1.95 Å (4 O), Ga at 2.11 Å (4 O), In at 2.38 Å (6 O)", "from_the_defect_Å": 2.81, "in_the_perfect_film": "Ga at 1.88 Å (4 O), Ga at 1.92 Å (4 O), Ga at 2.12 Å (5 O), In at 2.53 Å (6 O)", "moved_from_there_Å": 0.18, "spin_in_s,_p_and_d": {"r²SCAN": "0.009 0.054 0.000", "LAK": "0.009 0.060 0.000", "HSE06": "0.010 0.054 0.000"}, "isotropic_coupling_MHz": {"r²SCAN": -88, "LAK": -90, "HSE06": -91}, "principal_values_MHz": {"r²SCAN": [-77, -77, -110], "LAK": [-78, -79, -112], "HSE06": [-79, -80, -114]}}, {"nucleus": "¹⁷O of atom 134", "neighbours_(and_how_many_O_each_metal_has)": "Ga at 1.94 Å (6 O), Ga at 1.98 Å (5 O), Ga at 2.12 Å (4 O), In at 2.20 Å (6 O)", "from_the_defect_Å": 3.1, "in_the_perfect_film": "Ga at 1.92 Å (6 O), Ga at 1.97 Å (5 O), Ga at 2.16 Å (5 O), In at 2.23 Å (6 O)", "moved_from_there_Å": 0.09, "spin_in_s,_p_and_d": {"r²SCAN": "0.007 0.050 0.000", "LAK": "0.007 0.056 0.000", "HSE06": "0.007 0.050 0.000"}, "isotropic_coupling_MHz": {"r²SCAN": -60.4, "LAK": -63.1, "HSE06": -60.7}, "principal_values_MHz": {"r²SCAN": [-50.2, -50.2, -80.8], "LAK": [-52.4, -52.7, -84.1], "HSE06": [-50.2, -50.4, -81.6]}}, {"nucleus": "¹¹⁵In of atom 12", "neighbours": "O at 2.11, 2.12, 2.16, 2.22 and 2.29 Å; nearest metal In at 3.28 Å", "from_the_defect_Å": 5.09, "in_the_perfect_film": "O at 2.10, 2.13, 2.18, 2.19 and 2.26 Å; nearest metal In at 3.27 Å", "moved_from_there_Å": 0.06, "spin_in_s,_p_and_d": {"r²SCAN": "0.007 0.001 0.000", "LAK": "0.006 0.000 0.000", "HSE06": "0.006 0.001 0.000"}, "isotropic_coupling_MHz": {"r²SCAN": 206, "LAK": 159, "HSE06": 177}, "principal_values_MHz": {"r²SCAN": [204, 205, 207], "LAK": [158, 159, 161], "HSE06": [176, 176, 179]}}, {"nucleus": "¹¹⁵In of atom 9", "neighbours": "O at 2.08, 2.09, 2.23, 2.28, 2.30 and 2.38 Å; nearest metal In at 3.03 Å", "from_the_defect_Å": 4.56, "in_the_perfect_film": "O at 2.07, 2.07, 2.20, 2.28, 2.28 and 2.53 Å; nearest metal In at 3.02 Å", "moved_from_there_Å": 0.04, "spin_in_s,_p_and_d": {"r²SCAN": "0.003 0.000 0.000", "LAK": "0.002 0.000 0.000", "HSE06": "0.003 0.000 0.000"}, "isotropic_coupling_MHz": {"r²SCAN": 91.6, "LAK": 66.4, "HSE06": 75.5}, "principal_values_MHz": {"r²SCAN": [90.8, 91.2, 92.8], "LAK": [65.8, 65.9, 67.6], "HSE06": [74.7, 75.0, 76.7]}}, {"nucleus": "¹¹⁵In of atom 17", "neighbours": "O at 2.05, 2.05, 2.07 and 2.16 Å; nearest metal Ga at 3.15 Å", "from_the_defect_Å": 2.72, "in_the_perfect_film": "O at 2.08, 2.10, 2.11, 2.13 and 2.21 Å; nearest metal Ga at 3.18 Å", "moved_from_there_Å": 0.57, "spin_in_s,_p_and_d": {"r²SCAN": "0.002 0.000 0.000", "LAK": "0.001 -0.001 0.001", "HSE06": "0.002 0.000 0.001"}, "isotropic_coupling_MHz": {"r²SCAN": 60.3, "LAK": 38.4, "HSE06": 46.9}, "principal_values_MHz": {"r²SCAN": [59.4, 59.5, 61.9], "LAK": [37.5, 37.9, 39.9], "HSE06": [45.8, 45.9, 49.0]}}], "ESR_pattern's_standard_deviation_mT": {"whole": {"r²SCAN": 155.2, "LAK": 163.3, "HSE06": 162.6}, "without_the_nucleus_that_adds_most": {"r²SCAN": 25.4, "LAK": 19.1, "HSE06": 21.0}}, "run_times": ["r²SCAN single point with spin, and hyperfine couplings, in VASP (179 atoms): 2,247 s on 16 vCPUs (AMD EPYC).", "LAK single point with spin, and hyperfine couplings, in VASP (179 atoms): 1,779 s on 16 vCPUs (Intel Xeon).", "HSE06 single point with spin, and hyperfine couplings, in VASP (179 atoms): 5,199 s on 32 vCPUs (AMD EPYC)."]}